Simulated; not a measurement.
{"property": "cleavage", "host": "TaC", "host_structure": "rock-salt", "plane": "(1 0 0)", "series": ["The cleavage of rock-salt TaC", "The cleavage of rock-salt crystals on (1 0 0)"], "definition": "The work of separation is the energy to part the crystal at a cut, per unit area, and so is the sum of the two new faces' energies. The rigid one moves the two sides apart with no atom relaxed, and the traction is its slope with the opening. The cut is the one with the lowest relaxed work that was found in the plane's own cell, and the lowest work also counts any wider cell that was searched. Griffith's toughness is the stress intensity at which a sharp mode-I crack on this plane releases the lowest work, by anisotropic elasticity in plane strain. It is given as a range over the directions of the crack's front. It leaves out lattice trapping and plastic flow, so a ductile metal's real toughness is far higher. The z axis is the plane's normal, so a slab's upper face is (1 0 0).", "method": "r²SCAN in VASP 6.6.1 (a patched build), on 14 atoms that are 15.6 Å thick, in a cell of 3.15 × 3.15 Å, with about 12.5 Å of vacuum once they're apart. The learned potential PET-MAD ranked 2 cuts of the plane's own cell, and searched the lowest for other forms, in 34 relaxations from shakes and bursts of heat. It searched 2 doubled cells and the 2×2 one likewise, for reconstructions and stepped cuts, in 407 more. r²SCAN then relaxed the starts that are listed, and every value and structure here is DFT's. No atom was added or removed, and a reconstruction of a longer period would be missed. Proposed forms in which a layer peels off were left out, since in a metastable crystal they begin another phase. So were clean faces on which the search's heat or hard shakes had put an atom on another element's site, or sunk one metal below another, which takes diffusion. The slab's middle, with 2 of its atoms, was held as in the crystal. The rest was relaxed on 81 k-points, and the energy is on 225 k-points, with Methfessel–Paxton smearing of 0.2 eV and, where its faces differ, a dipole correction. A relaxation had that only if the slab has a gap and its two vacuum levels differ by over 1 eV. The closed cell has the same points in the plane, and its cut was opened by lengthening its third vector, with fewer points along that as it opens, which can move the curve's tail by up to 3% of the work. All values are from plane waves to 600 eV and the PAW datasets Ta_sv_GW and C_GW_new. Stresses were corrected for the basis's Pulay stress. Moments, parallel on each face, were tried on any d elements among the atoms that lose bonds, and then also on any C or N that loses about three or more. A magnetic state is given if it's over 4 meV lower, so where moments are just setting in, a traction can be too high by a few per cent of the peak. PBEsol, RPBE and r²SCAN+rVV10 repeated the key energies, and the traction at r²SCAN's peak, as single points on its structures, strained to their own lattices, but for r²SCAN+rVV10, which is on r²SCAN's. The other functionals had the starting moments of r²SCAN's magnetic states, and tried no others. Bader's charges are from critic2. Neighbours are listed out to 2.72 Å, or to 1.22 times the nearest one's distance if that is more, and gaps are those on the k-mesh. There is no spin–orbit coupling, zero-point motion or temperature.", "known_errors": "The main method missed its check against published measurements, most of them taken from abstracts or at second hand: Griffith's toughness was off by 64% (1.3 MPa√m) at the median of 12 measured planes of metallic crystals, and too low in 9, as plastic flow adds to the real one, and the order was right in 60% of the pairs whose measurements differ by over 30%. The plane of lowest toughness was one that is seen to cleave most readily in 36 of 47 crystals. In a sample of planes, a finer k-mesh or a thicker slab moved the work by under 1%, but by 3% where a face reconstructs deeply. Single points in a second code, our DFT code, on the same structures gave most works within 2%, and all within about 4%. With dispersion a slab still attracts its images: twice the vacuum raised such functionals' works by up to 0.013 J/m², which is 3% of a layered crystal's. A harder search of the wider cells was then added wherever a wider form competes, except in metallic elements, but such a plane may have a still lower one. The traction is that of the cut of the lowest rigid work, and on the learned potential another cut's peak is over 10% lower in 4% of planes.", "rigid_work_of_separation_J_per_m2": {"r2SCAN": 4.24, "PBEsol": 4.5, "RPBE": 3.57, "r2SCAN+rVV10": 4.93}, "relaxed_work_of_separation_J_per_m2": {"r2SCAN": 3.32, "PBEsol": 3.63, "RPBE": 2.69, "r2SCAN+rVV10": 4.0}, "agreement_on_the_lowest_work": "The methods span 1.31 J/m², or 38% of their mean size.", "peak_traction_GPa": {"r2SCAN": 37.0, "PBEsol": 39.4, "RPBE": 33.7, "r2SCAN+rVV10": 38.8}, "agreement_on_the_traction": "The methods span 5.7 GPa, or 15% of their mean size.", "opening_at_the_peak_r2SCAN_ang": 0.39, "Griffith_toughness_r2SCAN_MPa_sqrt_m": [1.45, 1.46], "stiffness_along_the_normal_r2SCAN_GPa": 787, "cut": {"bonds_broken_in_the_cell": "2 Ta–C of 2.23 Å", "outermost_atoms": "1 Ta + 1 C on both faces", "gap_between_its_atomic_planes_ang": 2.23, "bonds_broken_per_nm2": 20.1, "rigid_work_per_broken_bond_r2SCAN_eV": 1.32}, "perfect_crystal_r2SCAN": {"space_group": "Fm-3m (225)", "conventional_cell_to_which_the_indices_refer": {"a_ang": 4.462}, "atoms": [{"element": "Ta", "neighbours_ang": "6 C at 2.231", "bader_charge_e": 1.96}, {"element": "C", "neighbours_ang": "6 Ta at 2.231", "bader_charge_e": -1.96}]}, "rigid_opening_r2SCAN": {"columns": ["opening_ang", "energy_J_per_m2", "traction_GPa"], "rows": ["0 | 0.0 | 0.13", "0.15 | 0.211 | 25.5", "0.3 | 0.683 | 35.8", "0.39 | 1.012 | 37.0", "0.45 | 1.232 | 36.6", "0.6 | 1.758 | 33.5", "0.8 | 2.365 | 26.8", "1.05 | 2.924 | 18.3", "1.4 | 3.41 | 10.6", "1.9 | 3.779 | 5.14", "2.6 | 4.024 | 2.4", "3.6 | 4.172 | 0.86", "apart | 4.241 | –"]}, "starts_on_the_coarser_mesh_r2SCAN": [{"start": "the rigid cut", "work_J_per_m2": 3.32, "ended": "as the one given"}, {"start": "a shake of the best", "work_J_per_m2": 3.32}], "relaxed_slab_r2SCAN": {"work_function_eV": 3.58, "outermost_atoms_of_either_face": [{"element": "C", "depth_ang": 0.0, "moved_outwards_ang": 0.04, "moved_sideways_ang": 0.0, "neighbours_ang": "4 Ta at 2.239, 1 Ta at 2.357", "bader_charge_e": -1.84}, {"element": "Ta", "depth_ang": 0.19, "moved_outwards_ang": -0.15, "moved_sideways_ang": 0.0, "neighbours_ang": "1 C at 2.050, 4 C at 2.239", "bader_charge_e": 1.94}, {"element": "C", "depth_ang": 2.24, "moved_outwards_ang": 0.03, "moved_sideways_ang": 0.0, "neighbours_ang": "1 Ta at 2.050, 5 Ta at 2.233", "bader_charge_e": -1.95}, {"element": "Ta", "depth_ang": 2.36, "moved_outwards_ang": -0.09, "moved_sideways_ang": 0.0, "neighbours_ang": "1 C at 2.179, 4 C at 2.234, 1 C at 2.357", "bader_charge_e": 1.85}], "structure": {"cell_ang": [[3.155, 0.0, 0.0], [0.0, 3.155, 0.0], [0.0, 0.0, 25.9]], "atoms_ang": ["Ta 3.155 3.155 6.405", "C -1.577 1.577 6.212", "Ta 4.732 4.732 8.569", "C 0.000 3.155 8.455", "Ta 6.310 6.310 10.686", "C 1.577 4.732 10.748", "Ta 7.887 7.887 12.943", "C 3.155 6.310 12.943", "Ta 9.465 9.465 15.200", "C 4.732 7.887 15.137", "Ta 11.042 11.042 17.316", "C 6.310 9.465 17.430", "Ta 12.620 12.620 19.481", "C 7.887 11.042 19.673"]}}, "run_times": ["r²SCAN relaxation of the crystal, in VASP (2 atoms): 151 s on 16 vCPUs (AMD EPYC).", "a search of cuts and their faces on the learned potential PET-MAD (14 atoms): 96 s on 16 vCPUs (AMD EPYC).", "r²SCAN relaxation of a slab, in VASP (14 atoms): 367 s on 16 vCPUs (Intel Xeon).", "r²SCAN trial of moments, in VASP (14 atoms): 317 s on 16 vCPUs (AMD EPYC).", "r²SCAN relaxation of a slab, from a shake, in VASP (14 atoms): 828 s on 16 vCPUs (AMD EPYC).", "r²SCAN single point of the closed cell, in VASP (14 atoms): 170 s on 16 vCPUs (Intel Xeon).", "r²SCAN single point of a slab, in VASP, 2 runs (14 atoms): 318 to 822 s each on 16 vCPUs (AMD EPYC).", "r²SCAN single point of a partly opened cut, in VASP, 11 runs (14 atoms): 177 to 442 s each on 16 vCPUs (AMD EPYC, Intel Xeon).", "PBEsol relaxation of the crystal, in VASP (2 atoms): 29 s on 16 vCPUs (AMD EPYC).", "PBEsol single point of the closed cell, in VASP (14 atoms): 178 s on 16 vCPUs (AMD EPYC).", "PBEsol single point of a slab, in VASP, 2 runs (14 atoms): 152 to 169 s each on 16 vCPUs (AMD EPYC).", "PBEsol single point of a partly opened cut, in VASP (14 atoms): 139 s on 16 vCPUs (Intel Xeon).", "RPBE relaxation of the crystal, in VASP (2 atoms): 34 s on 16 vCPUs (AMD EPYC).", "RPBE single point of the closed cell, in VASP (14 atoms): 129 s on 16 vCPUs (AMD EPYC).", "RPBE single point of a slab, in VASP, 2 runs (14 atoms): 117 to 164 s each on 16 vCPUs (AMD EPYC).", "RPBE single point of a partly opened cut, in VASP (14 atoms): 150 s on 16 vCPUs (AMD EPYC).", "r²SCAN+rVV10 single point of the closed cell, in VASP (14 atoms): 409 s on 16 vCPUs (Intel Xeon).", "r²SCAN+rVV10 single point of a slab, in VASP, 2 runs (14 atoms): 344 to 370 s each on 16 vCPUs (AMD EPYC).", "r²SCAN+rVV10 single point of a partly opened cut, in VASP (14 atoms): 327 s on 16 vCPUs (AMD EPYC).", "a search of faces in a wider cell on the learned potential PET-MAD, 3 runs (28 to 56 atoms): 261 to 849 s each on 16 vCPUs (AMD EPYC).", "r²SCAN phonons and stiffness of the unstrained crystal, in VASP (32 atoms): 1,119 s on 32 vCPUs (AMD EPYC)."]}